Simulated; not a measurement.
{"formula": "Cs2OsBrCl5", "space_group": "I4mm", "property": "effective masses", "method": {"name": "r²SCAN+rVV10 without spin–orbit coupling or phonons, as the bare bands' conductivity masses, averaged over each edge's carriers at 300 K", "program": "The DFT code and BoltzTraP2 26.3.1"}, "notes": ["A carrier's mass is the harmonic mean over directions.", "The distance to the next band is the least at one k-point, among the states within 0.1 eV of the edge.", "The masses are averaged over magnetic domains.", "Spin–orbit coupling on its heavy atoms can change the masses markedly.", "The moments are held in their order, which a real crystal may have lost at 300 K. Another order, even of nearly the same energy, can halve or double a heavy mass.", "The remaining notes are on the crystal's structure and ground state.", "Without a U, the gap in r²SCAN+rVV10 of a compound with moments on an open d shell can be several times too narrow.", "The magnetic orders were compared without spin–orbit coupling, which is strong on Os, and can change which is lowest.", "r²SCAN+rVV10 can choose the wrong magnetic order, or give one to a crystal that really has none."], "caution": "Some of these results are doubtful; see the notes after them.", "values": {"electron_mass_mₑ": 4.7, "electron_masses_by_direction_mₑ": {"in the ab plane": 3.7, "along c": 9.8}, "electron_density_of_states_mass_mₑ": 5.6, "effective_density_of_conduction_states_at_300_K_per_cm3": 3.4e+20, "distance_to_the_next_conduction_band_of_its_spin_eV": 0.01, "hole_mass_mₑ": 4.3, "hole_masses_by_direction_mₑ": {"in the ab plane": 4.2, "along c": 4.7}, "hole_density_of_states_mass_mₑ": 4.1, "effective_density_of_valence_states_at_300_K_per_cm3": 2e+20, "distance_to_the_next_valence_band_of_its_spin_eV": 0.46}, "structure": {"cell": {"a": 7.235, "c": 10.18}, "sites": [["Cs", "4b", 0, 0.5, 0], ["Os", "2a", 0, 0, 0.2498], ["Br", "2a", 0, 0, 0.004], ["Cl", "2a", 0, 0, 0.4822], ["Cl", "8c", 0.2288, 0.2288, 0.25]], "relaxed_in": "r²SCAN+rVV10", "starting_structure": "a calculated one from the Alexandria database"}, "ground_state": {"method": "r²SCAN+rVV10", "program": "dft", "energy_above_hull_meV_per_atom": 2, "magnetic_order": "antiferromagnetic", "kind_of_order_is_decided_in_this_method": false}, "notes_on_the_results": {"notes": ["The gap of these bands, 0.33 eV, is well under HSE06's, 1.49, so their edges may be other states than the real ones, or have other shapes.", "The magnetic cell is twice as large as the crystal's primitive cell. That folds the bands, so the next band can be the same one, brought from another wavevector.", "The remaining notes are on the crystal's structure and ground state.", "The magnetic order is undecided, since the lowest states are too close to rank with confidence.", "By the formula's charges, its Os has four 5d electrons, and in an octahedron spin–orbit coupling usually leaves such an ion with no moment (J = 0). So the real crystal may well have no moments on Os, and no order of them. In our tests K₂OsBr₆ and Ba₂YIrO₆ kept their moments even with the coupling, though both are really non-magnetic (Warzanowski et al., doi:10.1103/PhysRevB.108.125120, 2023; and Hammerath et al., arXiv:1707.06027, 2017)."], "on_the_method": {"known_error": "We have no test on magnets or on bands as narrow as its electrons' and holes', whose masses depend strongly on the functional, and whose real carriers often hop as small polarons."}}, "run_times": {"this_property": ["r²SCAN+rVV10 single point with band energies, 4 runs (18 atoms, 108 k-points, spin-polarised): from 61 s (bands at 32 k-points) to 3.8 min (bands at 320 k-points) on 16 vCPUs, summing to 7.3 min.", "BoltzTraP2, band interpolation and Boltzmann transport (18 atoms, 8 bands, 211 irreducible k-points): 3 s on 4 vCPUs (Intel Xeon).", "Together these used 2.0 vCPU-hours."]}}